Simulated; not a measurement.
{"material": "amorphous SiO₂/largely crystalline HfO₂ with an oxide layer of 75% Sr and 25% Zr", "family": "dipole layers between amorphous silica and largely crystalline hafnia", "design": {"dopant": "Sr", "codopant": "Zr", "share": 25}, "added_cations_1e14_per_cm2": {"Sr": 5.44, "Zr": 1.81}, "method": "Learned potentials made this structure. NEP89 quenched the two films, and PET-MAD relaxed them, and then, with every mass set to 25 u, melted the middle of the stack at 5000 K, held it at 3200 K for 4.5 ps, cooled it to 1400 K in 9 ps and then to 100 K, and relaxed it. r²SCAN at 500 eV (PAW, Γ point, dipole correction) then relaxed it for up to 12 steps, towards 0.12 eV/Å. Atoms tagged 0 stayed where the potentials put them, and those tagged 2 moved as one body. The undoped stacks' and crystalline oxides' values were calculated beforehand in the DFT code, with the same PAW files. A threshold shift is the vacuum step of a blank, which is the same stack with a layer of HfO₂, less this stack's.", "check_against_measurements": "This method missed its check: for six elements, differences between mean shifts were 0.32 V off, where 0.25 was allowed and predicting no change gives 0.44. That supports a large change's direction, and not its size. The other quantities are unchecked. Measured with Sr alone, in other stacks: the most negative of five caps of unknown dose (Kirsch et al., Applied Physics Letters, 2008), whose shifts were 0.25 to 0.6 V in size (Sivasubramani et al., VLSI Symposium 2007). No measured shift was compared for Zr.", "limits": "There is no silicon channel, gate metal or fixed charge, and the layer was put at the interface by hand. The potentials have no explicit long-range electrostatics. PET-MAD's energies favour large dipoles more than r²SCAN's do, so it probably exaggerates differences between layers. The slab's free faces can set its gap. The melt's height is fixed by an assumed volume for each oxide, which the added thickness mostly repeats.", "note": "This is one small glass. Its step scatters from glass to glass by 0.6 to 1.2 V, depending on the layer, so only the mean of many is a prediction. A state's shares are as the DFT code divides it among the atoms, and another division would give other shares.", "zero_of_the_shifts": "The blank only adds HfO₂ to HfO₂, which should shift nothing, yet its vacuum step lies 0.26 ± 0.05 V from that of the stack with no layer, for an unknown cause. So the zero of these shifts is unsure by about that much, and those from the blank were mostly more negative than the measured ones.", "threshold_shift_of_all_cells_V": {"mean": -1.057, "standard_error": 0.075, "cells": 128, "mean_from_the_stack_with_no_layer": -0.793}, "r2SCAN": {"vacuum_step_hafnia_less_silica_eV": -1.049, "slab_gap_eV": 4.335, "highest_filled_state_shares": {"O": 0.95, "Si": 0.0, "Hf": 0.04, "Sr": 0.0, "Zr": 0.01}, "lowest_empty_state_shares": {"O": 0.61, "Si": 0.07, "Hf": 0.19, "Sr": 0.11, "Zr": 0.02}, "threshold_shift_V": -1.337, "largest_force_left_eV_per_angstrom": 0.059, "dopants": {"Sr": {"effective_coordination_number": 5.66, "oxygen_bond_angstrom": 2.56, "share_of_its_oxygens_on_Si": 0.44, "share_of_its_oxygens_on_Hf": 0.7}, "Zr": {"effective_coordination_number": 5.89, "oxygen_bond_angstrom": 2.113, "share_of_its_oxygens_on_Si": 0.23, "share_of_its_oxygens_on_Hf": 0.77}}, "Si_O_Si_bridges": 41, "oxygens_on_one_Si": 14, "O_O_bonds": 0}, "structure_from_the_learned_potentials": {"cell_angstrom": [10.5, 10.5, 29.0], "elements": "O Si Si Si O O O Si O O O Si Si O Si O Si Si Si O Si O O Si O O O Si Si O O O O O Si O O Si O O Si O O O O Si O O Si O O O O Si O Si O O O Si Si O O Si O O O O O O O O Hf O O Hf O O O O Hf O O Hf Hf O Hf O O O Hf O Hf O O O O O Hf O Hf O O O Hf O O Hf O O Hf Hf O O Hf O O O O Hf Hf O O O O Hf O Hf O O Hf O O O Hf O O O Hf O Hf O O Hf O O Sr O Sr Sr Zr O O Sr O O Sr O Zr O Sr O", "tags": "111000111110010001101110010110011100010110000011001010110000011100100001212122111212211222111112212121112212111121222211221111222212112222221121111111111111111111", "positions_angstrom": [[3.526, 3.172, 12.332], [4.069, 4.364, 11.346], [6.346, 7.452, 9.102], [1.159, 3.825, 5.909], [6.919, 7.622, 5.925], [6.469, 1.469, 6.146], [10.092, 4.168, 9.875], [8.95, 3.549, 10.881], [9.737, 3.504, 18.129], [10.327, 0.763, 10.268], [3.867, 10.187, 11.291], [8.874, 3.632, 6.235], [10.361, 4.846, 8.41], [2.825, 3.056, 14.819], [3.841, 4.795, 5.713], [1.033, 4.197, 7.496], [7.846, 0.888, 6.824], [7.369, 1.048, 9.957], [4.673, 9.992, 9.877], [4.77, 3.497, 5.314], [6.877, 5.663, 11.616], [1.735, 9.472, 10.27], [1.75, 6.073, 13.881], [8.081, 8.376, 6.809], [1.217, 0.791, 8.146], [9.757, 2.732, 12.074], [1.856, 8.238, 7.327], [2.91, 6.672, 12.968], [0.704, 10.331, 9.345], [8.982, 2.022, 6.528], [10.392, 9.069, 8.779], [5.619, 4.658, 11.621], [5.433, 8.545, 9.874], [6.745, 6.687, 12.869], [2.26, 1.358, 7.043], [3.602, 4.779, 7.312], [3.718, 9.927, 8.536], [9.936, 3.508, 16.471], [2.317, 4.683, 5.121], [7.818, 2.633, 10.161], [4.044, 2.583, 13.835], [7.567, 8.204, 8.368], [1.594, 2.268, 5.894], [10.159, 4.002, 5.283], [4.715, 6.122, 5.391], [6.066, 3.047, 6.197], [3.137, 5.673, 11.657], [5.754, 0.721, 9.928], [0.318, 7.854, 7.802], [0.245, 6.421, 8.576], [2.664, 8.202, 12.484], [8.157, 9.908, 6.268], [0.101, 2.004, 16.316], [4.162, 3.597, 8.255], [8.245, 4.785, 11.687], [5.824, 6.884, 14.246], [7.372, 3.883, 5.673], [3.384, 2.216, 7.856], [7.768, 0.681, 8.409], [3.17, 9.232, 7.16], [5.41, 7.195, 6.401], [3.923, 3.931, 9.803], [6.918, 6.447, 10.212], [2.379, 9.638, 11.74], [5.585, 6.609, 7.916], [2.811, 0.039, 6.267], [1.303, 0.04, 12.587], [9.612, 7.793, 6.682], [8.996, 4.578, 7.557], [4.389, 8.449, 6.469], [5.712, 3.369, 7.769], [6.449, 5.82, 15.321], [4.242, 0.006, 23.451], [9.604, 1.79, 20.009], [5.714, 0.007, 22.066], [3.36, 0.027, 19.589], [2.949, 8.763, 23.823], [8.234, 7.005, 21.871], [0.405, 4.819, 16.343], [7.206, 8.707, 20.234], [0.548, 1.757, 18.642], [8.238, 3.506, 21.872], [9.578, 5.241, 19.95], [4.242, 3.506, 23.453], [6.826, 5.259, 22.357], [4.352, 8.805, 19.63], [0.555, 5.311, 18.582], [5.709, 7.007, 22.063], [0.143, 1.756, 23.874], [0.142, 8.758, 23.876], [5.952, 1.62, 18.223], [8.181, 9.083, 16.078], [8.351, 3.498, 19.794], [6.456, 1.702, 16.205], [4.346, 5.145, 19.888], [2.989, 0.007, 21.865], [5.39, 8.755, 23.879], [1.853, 1.774, 20.237], [9.494, 3.506, 23.454], [7.054, 5.232, 20.233], [1.576, 5.261, 22.352], [9.671, 8.771, 19.839], [7.066, 1.799, 20.187], [8.591, 3.827, 15.651], [1.579, 1.758, 22.35], [0.458, 7.01, 22.061], [4.424, 0.309, 17.742], [6.829, 1.756, 22.359], [1.809, 5.283, 20.208], [9.795, 0.113, 18.114], [9.828, 0.72, 12.188], [8.427, 7.058, 19.732], [5.714, 3.507, 22.066], [7.047, 3.542, 18.192], [1.578, 8.759, 22.349], [0.463, 0.008, 22.06], [0.14, 5.258, 23.876], [5.387, 5.258, 23.879], [0.613, 9.232, 16.258], [3.136, 3.512, 19.842], [9.492, 7.007, 23.453], [8.24, 0.0, 21.873], [1.875, 6.924, 18.145], [7.966, 0.342, 11.324], [4.479, 6.723, 17.92], [8.404, 10.441, 19.782], [2.987, 3.509, 21.869], [9.497, 0.004, 23.452], [8.2, 5.259, 23.827], [8.203, 1.759, 23.828], [9.556, 10.381, 16.011], [2.947, 5.263, 23.822], [4.388, 1.954, 19.633], [1.843, 3.51, 18.279], [6.827, 8.757, 22.356], [2.982, 7.016, 21.867], [0.461, 3.509, 22.061], [2.95, 1.76, 23.822], [4.239, 7.009, 23.452], [5.39, 1.756, 23.879], [3.311, 7.082, 19.63], [1.872, 8.745, 20.08], [8.2, 8.756, 23.829], [5.818, 5.315, 18.499], [5.809, 8.379, 14.786], [4.259, 6.464, 13.904], [8.754, 6.74, 15.977], [5.46, 3.338, 14.125], [1.096, 3.899, 13.348], [2.697, 0.637, 15.878], [6.48, 3.65, 15.79], [4.926, 4.07, 17.075], [9.89, 6.991, 18.107], [3.013, 5.376, 16.091], [7.267, 6.697, 18.088], [1.832, 0.142, 18.237], [6.522, 0.071, 14.124], [9.162, 0.431, 14.071], [0.619, 8.742, 18.394], [4.241, 1.003, 13.996], [5.893, 8.699, 17.451], [7.135, 0.086, 18.287]]}, "structure_after_r2SCAN": {"cell_angstrom": [10.5, 10.5, 29.0], "elements": "O Si Si Si O O O Si O O O Si Si O Si O Si Si Si O Si O O Si O O O Si Si O O O O O Si O O Si O O Si O O O O Si O O Si O O O O Si O Si O O O Si Si O O Si O O O O O O O O Hf O O Hf O O O O Hf O O Hf Hf O Hf O O O Hf O Hf O O O O O Hf O Hf O O O Hf O O Hf O O Hf Hf O O Hf O O O O Hf Hf O O O O Hf O Hf O O Hf O O O Hf O O O Hf O Hf O O Hf O O Sr O Sr Sr Zr O O Sr O O Sr O Zr O Sr O", "tags": "111000111110010001101110010110011100010110000011001010110000011100100001212122111212211222111112212121112212111121222211221111222212112222221121111111111111111111", "positions_angstrom": [[3.426, 3.317, 12.252], [4.036, 4.477, 11.278], [6.344, 7.461, 9.092], [1.159, 3.825, 5.909], [6.919, 7.622, 5.925], [6.469, 1.469, 6.146], [10.086, 4.182, 9.873], [8.927, 3.573, 10.862], [9.811, 3.545, 17.817], [10.25, 0.798, 10.191], [3.871, 10.212, 11.256], [8.874, 3.632, 6.235], [10.361, 4.846, 8.41], [2.822, 3.017, 14.721], [3.841, 4.795, 5.713], [1.033, 4.197, 7.496], [7.846, 0.888, 6.824], [7.352, 1.071, 9.937], [4.68, 10.005, 9.858], [4.77, 3.497, 5.314], [6.867, 5.69, 11.573], [1.696, 9.534, 10.287], [1.724, 6.086, 13.711], [8.081, 8.376, 6.809], [1.217, 0.791, 8.146], [9.735, 2.756, 12.044], [1.856, 8.238, 7.327], [2.89, 6.736, 12.852], [0.671, 10.351, 9.33], [8.982, 2.022, 6.528], [10.392, 9.069, 8.779], [5.597, 4.712, 11.552], [5.444, 8.559, 9.875], [6.745, 6.748, 12.794], [2.26, 1.358, 7.043], [3.602, 4.779, 7.312], [3.718, 9.927, 8.536], [9.972, 3.528, 16.172], [2.317, 4.683, 5.121], [7.795, 2.659, 10.145], [4.022, 2.643, 13.685], [7.567, 8.204, 8.368], [1.594, 2.268, 5.894], [10.159, 4.002, 5.283], [4.715, 6.122, 5.391], [6.066, 3.047, 6.197], [3.178, 5.848, 11.484], [5.739, 0.748, 9.893], [0.318, 7.854, 7.802], [0.245, 6.421, 8.576], [2.636, 8.298, 12.493], [8.157, 9.908, 6.268], [0.111, 2.028, 15.988], [4.162, 3.597, 8.255], [8.225, 4.802, 11.677], [5.78, 6.941, 14.139], [7.372, 3.883, 5.673], [3.384, 2.216, 7.856], [7.768, 0.681, 8.409], [3.17, 9.232, 7.16], [5.41, 7.195, 6.401], [3.89, 3.959, 9.772], [6.955, 6.453, 10.168], [2.379, 9.72, 11.731], [5.585, 6.609, 7.916], [2.811, 0.039, 6.267], [1.324, 0.156, 12.577], [9.612, 7.793, 6.682], [8.996, 4.578, 7.557], [4.389, 8.449, 6.469], [5.712, 3.369, 7.769], [6.41, 5.881, 15.214], [4.33, 0.047, 23.112], [9.696, 1.845, 19.692], [5.802, 0.048, 21.727], [3.428, 0.061, 19.261], [3.038, 8.805, 23.484], [8.323, 7.047, 21.533], [0.456, 4.821, 15.998], [7.282, 8.759, 19.877], [0.635, 1.795, 18.322], [8.326, 3.548, 21.534], [9.662, 5.271, 19.639], [4.33, 3.548, 23.115], [6.914, 5.301, 22.019], [4.417, 8.838, 19.312], [0.629, 5.346, 18.276], [5.798, 7.049, 21.725], [0.231, 1.797, 23.535], [0.231, 8.799, 23.538], [6.004, 1.663, 17.9], [8.193, 8.992, 15.802], [8.43, 3.532, 19.464], [6.524, 1.736, 15.871], [4.433, 5.187, 19.594], [3.077, 0.049, 21.526], [5.478, 8.797, 23.54], [1.938, 1.815, 19.894], [9.582, 3.548, 23.115], [7.134, 5.261, 19.904], [1.664, 5.302, 22.013], [9.75, 8.802, 19.517], [7.141, 1.834, 19.84], [8.64, 3.885, 15.337], [1.668, 1.8, 22.012], [0.546, 7.051, 21.722], [4.504, 0.334, 17.432], [6.918, 1.798, 22.02], [1.895, 5.327, 19.875], [9.882, 0.145, 17.842], [9.821, 0.761, 12.12], [8.512, 7.095, 19.403], [5.802, 3.549, 21.728], [7.158, 3.589, 17.839], [1.666, 8.8, 22.011], [0.551, 0.05, 21.722], [0.229, 5.299, 23.538], [5.476, 5.299, 23.541], [0.597, 9.255, 15.954], [3.238, 3.551, 19.501], [9.58, 7.049, 23.115], [8.328, 0.042, 21.534], [1.949, 6.958, 17.822], [7.928, 0.355, 11.302], [4.55, 6.74, 17.615], [8.475, 10.486, 19.45], [3.075, 3.55, 21.531], [9.585, 0.046, 23.114], [8.289, 5.301, 23.488], [8.291, 1.8, 23.49], [9.493, 10.357, 15.812], [3.035, 5.304, 23.484], [4.466, 1.979, 19.33], [1.914, 3.564, 17.955], [6.916, 8.798, 22.018], [3.071, 7.058, 21.529], [0.55, 3.551, 21.722], [3.039, 1.801, 23.484], [4.327, 7.05, 23.113], [5.479, 1.798, 23.541], [3.384, 7.116, 19.314], [1.948, 8.788, 19.755], [8.289, 8.798, 23.491], [5.898, 5.352, 18.196], [5.707, 8.452, 14.615], [4.235, 6.482, 13.782], [8.826, 6.708, 15.673], [5.406, 3.447, 13.95], [1.033, 3.903, 13.38], [2.679, 0.523, 15.524], [6.538, 3.678, 15.552], [4.966, 3.987, 16.898], [9.964, 7.012, 17.789], [3.091, 5.333, 15.898], [7.352, 6.721, 17.785], [1.906, 0.168, 17.9], [6.493, 0.075, 13.794], [9.071, 0.446, 13.918], [0.691, 8.761, 18.08], [4.254, 1.064, 13.726], [5.975, 8.734, 17.186], [7.262, 0.17, 17.903]]}, "run_times": ["melt and quench of 2 cells with the learned potential PET-MAD, 64 runs (162 atoms): 3,407 to 6,170 s each on 4 vCPUs (AMD EPYC).", "r²SCAN relaxation, 128 runs (162 atoms): 111 to 1,262 s each on 16 vCPUs (AMD EPYC, Intel Xeon).", "HSE06 single point, 4 runs (162 atoms): 439 to 702 s each on 16 vCPUs (AMD EPYC)."]}